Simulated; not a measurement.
{"formula": "C5H7Cl2NO2", "space_group": "P2_1/c", "property": "Bader charges", "method": {"name": "r²SCAN+rVV10, with Bader's analysis of the density", "program": "our DFT code", "known_error": "In our tests on over 100 crystals, our DFT code's and VASP's mean charges of an element differed by 0.01 e in the median, and by about 0.3 e at most, in perchlorates, where our DFT code's match a calculation with all the electrons."}, "notes": ["Sites are numbered by element in the order of the structure's list, and are given only where an element's atoms differ by 0.05 e or more.", "A Bader charge is not an oxidation state: in a salt it's usually smaller, and in an alloy it also counts how the atoms share the space.", "Our own script averages the atoms' charges, and gives any maximum of the density on a bond between two like atoms of a non-metal or metalloid to those atoms.", "The remaining notes are on the crystal's structure and ground state.", "In a crystal of molecules, the gap in r²SCAN+rVV10 was typically 35 to 45% narrower than by G₀W₀ in our tests."], "values": {"mean_charges_e": {"C": 0.38, "H": 0.4, "O": -1.24, "N": -1.36, "Cl": -0.44}, "charges_of_unlike_sites_e": {"C1": 0.07, "C2": 1.24, "C3": 0.59, "C4": -0.01, "C5": 0.03, "H1": 0.14, "H2": 0.52, "H3": 0.67, "H4": 0.11, "H5": 0.13, "H6": 0.62, "H7": 0.61, "Cl1": -0.14, "Cl2": -0.74}, "mean_basin_volumes_Å3": {"C": 9.6, "H": 3.6, "O": 18.0, "N": 12.7, "Cl": 31.1}}, "structure": {"cell": {"a": 7.29, "b": 7.685, "c": 13.623, "beta": 105.48}, "sites": [["C", "4e", -0.0002, 0.1268, 0.331], ["C", "4e", 0.1064, 0.7288, 0.9957], ["C", "4e", 0.1097, 0.238, 0.4014], ["C", "4e", 0.1677, 0.564, 0.1496], ["C", "4e", 0.2218, 0.6126, 0.0641], ["H", "4e", 0.0445, 0.0903, 0.2642], ["H", "4e", 0.1465, 0.1375, 0.041], ["H", "4e", 0.2569, 0.7352, 0.8957], ["H", "4e", 0.2569, 0.4746, 0.2033], ["H", "4e", 0.3513, 0.5642, 0.0494], ["H", "4e", 0.383, 0.5998, 0.8037], ["H", "4e", 0.4979, 0.7376, 0.3559], ["O", "4e", 0.1361, 0.7111, 0.4123], ["O", "4e", 0.4187, 0.6649, 0.8683], ["N", "4e", 0.0558, 0.2135, 0.9847], ["Cl", "4e", 0.321, 0.1786, 0.8913], ["Cl", "4e", 0.3315, 0.0335, 0.1653]], "relaxed_in": "r²SCAN+rVV10", "starting_structure": "a measured one from the Crystallography Open Database"}, "ground_state": {"method": "r²SCAN+rVV10", "program": "our DFT code", "energy_above_hull_meV_per_atom": 184, "magnetic_order": "none"}, "run_times": {"this_property": ["Our DFT code, r²SCAN+rVV10 single point with Bader charges (68 atoms, 60 k-points): 31 s on 16 vCPUs (AMD EPYC)."]}}